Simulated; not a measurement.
{"formula": "NH4FeBr3", "space_group": "P1", "property": "surface energy and band edges", "of": {"face": "(1 1 0)", "terminations": ["Br, with Fe at 0.23 Å, Br at 0.46 Å, Br at 0.97 Å, H at 1.56 Å and H at 1.71 Å beneath it as cut", "Br, with H at 0.59 Å and NH4Br at 1.39 Å beneath it as cut"]}, "method": {"name": "r²SCAN+U+rVV10 (U = 2.5 eV on Fe) on a slab", "program": "dft"}, "notes": ["The slab's two sides differ, so its energy and stress are their means, and any pair of numbers is in the order of the terminations.", "With a U, the d or f electrons at a face may have several states, and no other was sought.", "The slab is bare and stoichiometric. A learned potential (PET-OMat) chose its cut.", "The remaining notes are on the crystal's structure and ground state.", "In our tests on five chlorides and bromides, the gap in r²SCAN with a U was up to 1.5 eV too narrow.", "r²SCAN+U+rVV10 can choose the wrong magnetic order, or give one to a crystal that really has none.", "With a U, an order of the d orbitals can distort a crystal far more than it really does."], "caution": "Some of these results are doubtful; see the notes after them.", "values": {"mean_surface_energy_J_per_m2": null, "ionisation_energy_eV": null, "electron_affinity_eV": null}, "structure": {"cell": {"a": 6.373, "b": 7.269, "c": 7.359, "alpha": 60.9, "beta": 85.46, "gamma": 83.7}, "sites": [["N", "1a", 0, 0, 0], ["N", "1a", 0.4675, 0.6527, 0.7014], ["H", "1a", 0.0056, 0.1304, 0.8542], ["H", "1a", 0.1313, 0.9839, 0.0795], ["H", "1a", 0.3206, 0.6157, 0.7711], ["H", "1a", 0.4704, 0.6623, 0.5568], ["H", "1a", 0.4975, 0.796, 0.6871], ["H", "1a", 0.5767, 0.5361, 0.7935], ["H", "1a", 0.868, 0.0213, 0.0796], ["H", "1a", 0.9936, 0.8648, 0.9881], ["Fe", "1a", 0.2465, 0.326, 0.3556], ["Fe", "1a", 0.7477, 0.3227, 0.3572], ["Br", "1a", 0.0045, 0.5195, 0.0212], ["Br", "1a", 0.0393, 0.0006, 0.4798], ["Br", "1a", 0.4572, 0.6535, 0.226], ["Br", "1a", 0.4917, 0.1315, 0.684], ["Br", "1a", 0.5459, 0.185, 0.1629], ["Br", "1a", 0.9493, 0.4705, 0.5417]], "relaxed_in": "r²SCAN+U+rVV10 (U = 2.5 eV on Fe)", "starting_structure": "a calculated one from the Materials Project", "slab": {"atoms": 180, "thickness_A": 23.4, "surface_cell": {"a": 9.13, "b": 14.52, "gamma": 107.0}}}, "ground_state": {"method": "r²SCAN+U+rVV10", "program": "dft", "energy_above_hull_meV_per_atom": 5, "magnetic_order": "antiferromagnetic"}, "notes_on_the_results": {"notes": ["Those differ slightly, which adds to the error of any difference between the runs, and can by itself fail a check.", "As cut, the slab has an electric field inside, from a polar cut or from charge that passes between its sides, and it wasn't relaxed. Another termination of this face needn't have one. Such a field tilts a slab's levels, and makes its energy depend on its thickness. So its figures are unreliable, and none is given as a value.", "The cut breaks 4.7 Fe–Br (2.56 to 2.70 Å) bonds per nm², besides 1.6 H–Br (2.42 Å) contacts, for the two new faces together.", "The remaining notes are on the crystal's structure and ground state.", "The crystal's relaxation began in space group P6_3 with 18 atoms in the primitive cell, and didn't keep that symmetry."], "on_the_method": {"known_error": "None applies, since it gives no value."}}, "run_times": {"this_property": ["The learned potential PET-OMat, first guess at the structure, which DFT may not use (36 atoms): 14 s on 4 vCPUs (Intel Xeon).", "The learned potential PET-OMat, screening and relaxations of candidate slabs, 9 runs: from 10 s (at most 96 atoms) to 29 min (at most 200 atoms, 8 faces) on 16 vCPUs (AMD EPYC), summing to 80 min.", "r²SCAN+U+rVV10 single point, with its SCF unconverged, 3 runs (180 atoms, spin-polarised, cell with vacuum): from 45 min (6 k-points) to 2.6 h (24 k-points) on 32 vCPUs (Intel Xeon), summing to 4.6 h.", "r²SCAN+U+rVV10 single point, 2 runs (180 atoms, 6 k-points, spin-polarised, cell with vacuum): 2.4 to 2.9 h each on 32 vCPUs.", "r²SCAN+U+rVV10 single point, 14 runs (spin-polarised): from 25 s (36 atoms, 24 k-points) to 38 min (180 atoms, 6 k-points, cell with vacuum) on 16 vCPUs, summing to 2.5 h.", "r²SCAN+U+rVV10 single point (180 atoms, 24 k-points, spin-polarised, cell with vacuum): 49 min on 32 vCPUs (Intel Xeon).", "r²SCAN+U+rVV10 single point, out of memory, 2 runs (180 atoms, 24 k-points, spin-polarised, cell with vacuum): 20 to 22 s each on 32 vCPUs.", "r²SCAN+U+rVV10 single point with band energies, 2 runs (36 atoms, bands at 1 k-point, spin-polarised): 25 s (12 k-points) and 34 s (18 k-points) on 16 vCPUs (Intel Xeon).", "HSE06 single point with band energies (36 atoms, 12 k-points, bands at 1 k-point, spin-polarised): 1.9 min on 16 vCPUs (Intel Xeon).", "Together these used 403 vCPU-hours.", "These runs were for 10 cuts of its faces together."]}}